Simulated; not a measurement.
{"formula": "C15H13Cl2N5Zn", "space_group": "C2/c", "property": "effective masses", "method": {"name": "r²SCAN+rVV10 without spin–orbit coupling or phonons, as the bare bands' conductivity masses, averaged over each edge's carriers at 300 K", "program": "The DFT code and BoltzTraP2 26.3.1"}, "notes": ["A carrier's mass is the harmonic mean over directions.", "The distance to the next band is the least at one k-point, among the states within 0.1 eV of the edge.", "Coordinates of k are in the reciprocal axes of the conventional cell.", "The remaining notes are on the crystal's structure and ground state.", "In a crystal of molecules, the gap in r²SCAN+rVV10 was typically 35 to 45% narrower than by G₀W₀ in our tests."], "structure": {"cell": {"a": 7.159, "b": 17.162, "c": 12.559, "beta": 101.22}, "sites": [["Zn", "4e", 0, 0.0883, 0.25], ["C", "4e", 0, 0.8037, 0.25], ["C", "8f", 0.0628, 0.3875, 0.407], ["C", "8f", 0.0733, 0.0743, 0.8407], ["C", "8f", 0.0747, 0.1557, 0.8435], ["C", "8f", 0.0802, 0.3284, 0.4845], ["C", "8f", 0.1545, 0.4575, 0.4324], ["C", "8f", 0.1901, 0.343, 0.5852], ["C", "8f", 0.2372, 0.0325, 0.4623], ["N", "4e", 0, 0.9668, 0.25], ["N", "8f", 0.1493, 0.0382, 0.9375], ["N", "8f", 0.22, 0.0889, 0.3878], ["H", "4e", 0, 0.7407, 0.25], ["H", "8f", 0.0107, 0.2726, 0.4662], ["H", "8f", 0.026, 0.3785, 0.1724], ["H", "8f", 0.1376, 0.1853, 0.9179], ["H", "8f", 0.1728, 0.0763, 1.0015], ["H", "8f", 0.1426, 0.5055, 0.3752], ["H", "8f", 0.2116, 0.2995, 0.6488], ["Cl", "8f", 0.1928, 0.1521, 0.1455]], "relaxed_in": "r²SCAN+rVV10", "starting_structure": "a measured one from the Crystallography Open Database"}, "values": {"electron_mass_mₑ": 7.3, "electron_masses_by_direction_mₑ": {"along b": 4.5, "at 11° from [101]": 6.8, "at 20° from [10−1]": 24}, "electron_density_of_states_mass_mₑ": 9.4, "effective_density_of_conduction_states_at_300_K_per_cm3": 7.3e+20, "conduction_bottom_at": "zone-boundary point k = (0.5, 0.5, −0.5)", "distance_to_the_next_conduction_band_eV": 0.0, "hole_mass_mₑ": 6.3, "hole_masses_by_direction_mₑ": {"at 9° from the normal to the ab plane": 3.4, "along b": 6.9, "at 9° from a": 28}, "hole_density_of_states_mass_mₑ": 7.2, "effective_density_of_valence_states_at_300_K_per_cm3": 4.9e+20, "valence_top_at": "Γ", "distance_to_the_next_valence_band_eV": 0.0}, "ground_state": {"method": "r²SCAN+rVV10", "program": "dft", "energy_above_hull_meV_per_atom": 185, "magnetic_order": "none"}, "notes_on_the_results": {"notes": ["The remaining notes are on the crystal's structure and ground state.", "Its volume ends 6% smaller than in the measured structure from which it began. The calculation leaves out thermal and zero-point expansion."], "on_the_method": {"known_error": "We have no test on crystals of molecules or on bands as narrow as its electrons' and holes', whose masses depend strongly on the functional, and whose real carriers often hop as small polarons."}}, "run_times": {"this_property": ["r²SCAN+rVV10 single point with band energies, 7 runs (72 atoms, 16 k-points): from 17 s (bands at 2 k-points) to 4.0 min (bands at 320 k-points) on 16 vCPUs (Intel Xeon), summing to 12 min.", "BoltzTraP2, band interpolation and Boltzmann transport (72 atoms, 8 bands, 445 irreducible k-points): 10 s on 4 vCPUs (Intel Xeon).", "Together these used 3.2 vCPU-hours."]}}